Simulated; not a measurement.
{"formula": "Rb3CeSb2Te6", "space_group": "C2/m", "property": "Bader charges", "method": {"name": "r²SCAN+rVV10, with Bader's analysis of the density", "program": "our DFT code", "known_error": "In our tests on over 100 crystals, our DFT code's and VASP's mean charges of an element differed by 0.01 e in the median, and by about 0.3 e at most, in perchlorates, where our DFT code's match a calculation with all the electrons."}, "notes": ["A Bader charge is not an oxidation state: in a salt it's usually smaller, and in an alloy it also counts how the atoms share the space.", "Our own script averages the atoms' charges, and gives any maximum of the density on a bond between two like atoms of a non-metal or metalloid to those atoms.", "The values leave out spin–orbit coupling.", "The remaining notes are on the crystal's structure and ground state.", "r²SCAN leaves the 4f electron of trivalent Ce at the Fermi level, which can make an insulator a metal. A partly filled 4f shell has several states in r²SCAN, and a calculation can end in one that is up to 0.1 eV per atom above the lowest.", "With spin–orbit coupling a gap in r²SCAN+rVV10 is usually too narrow, so it needn't be nearer the real one than the gap without.", "r²SCAN+rVV10 can choose the wrong magnetic order, or give one to a crystal that really has none."], "caution": "The crystal's structure or ground state is in some doubt; see the notes after the results.", "structure": {"cell": {"a": 7.894, "b": 13.675, "c": 8.838, "beta": 107.36}, "sites": [["Rb", "2a", 0, 0, 0], ["Rb", "4g", 0, 0.3362, 0], ["Ce", "2d", 0, 0.5, 0.5], ["Sb", "4h", 0, 0.1671, 0.5], ["Te", "4i", 0.2233, 0, 0.7011], ["Te", "8j", 0.2396, 0.3281, 0.7024]], "relaxed_in": "r²SCAN+rVV10", "starting_structure": "a calculated one from the Alexandria database"}, "values": {"mean_charges_e": {"Rb": 0.77, "Ce": 1.7, "Sb": 0.75, "Te": -0.92}, "mean_basin_volumes_Å3": {"Rb": 30.3, "Ce": 23.3, "Sb": 25.6, "Te": 48.3}}, "ground_state": {"method": "r²SCAN+rVV10", "program": "our DFT code", "energy_above_hull_meV_per_atom": 8, "magnetic_order": "ferromagnetic", "kind_of_order_is_decided_in_this_method": false}, "notes_on_the_results": {"notes": ["The remaining notes are on the crystal's structure and ground state.", "The magnetic order is undecided, since the lowest states are too close to rank with confidence.", "The magnetic order is in doubt, since the runs that ranked the orders may have filled the orbitals differently.", "Beside the open 4f shell of trivalent Ce, the gap in r²SCAN+rVV10 usually opens at the 4f levels, and one of this size was typically a third of HSE06's in our tests."]}, "run_times": {"this_property": ["Our DFT code, r²SCAN+rVV10 single point with Bader charges (12 atoms, 100 k-points, spin-polarised): 2.4 min on 16 vCPUs (Intel Xeon)."]}}